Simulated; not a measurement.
{"series": "A molecule breaks one of a surface atom's bonds (the etchant: HX; the proton's relay: none; the surface: Si(100)-(2×1), with one H on each dimer atom; the site: 1; the bond: to *Si (a back bond); the atom's end groups: X₃; the atom's bonds to the solid: 1; the earlier steps: 2 × HX)", "what_changes": "the halogen X", "about": "These values are gathered from the members' own records, and the series may have further members that aren't given here. A pair of members is compared in the methods that have both. The methods disagree on it if two put it in opposite orders, each by more than any stated margin, and it's otherwise too close to tell if one is within that margin. Signs are counted likewise. A percentage is null where the mean size is within the margin. Agreement between methods doesn't show that they're right.", "quantities": [{"quantity": "the adsorption energy, in eV", "methods_and_checks": [{"for": ["F"], "about": "Plane-wave PAW DFT on slabs in the DFT code, with no zero-point terms. A learned potential proposed the structures, r²SCAN+rVV10 converged them, and any other method is a single point on those. Where 17 saddles from the same search were set against experiments, mostly for small molecules on silicon and metals, r²SCAN+rVV10's energy from the gas was off by 0.38 eV on average (70% of their mean size), and too low in 16. Against seven measured activation energies of eliminations from silanes, halodisilanes and germanes in the gas, r²SCAN+rVV10 with zero-point terms was off by 0.18 eV on average (8%), and missed our mark on the changes between like reactions (0.28 eV off, or about 100% of their mean size). On those molecules ωB97M-V (7%) and CCSD(T) (5%) met our marks. The highest step of one atom's removal didn't predict the measured activation energies of eight whole etches of Si and SiO₂, and missed our mark. Three of those, all by halogens or their atoms, had a stage for which no path to a stable product was found, and the other five were off by 0.8 eV on average (about 80%). RPBE has no dispersion term, so can put a state that dispersion binds, as it does a large adsorbed molecule, far too high. The methods' agreement is therefore also counted without it. A value “on a cluster” is a hybrid's on the slab, corrected to the named method on a cluster that is cut from it, and so isn't independent of that hybrid's."}, {"for": ["Cl"], "about": "Plane-wave PAW DFT on slabs in the DFT code, with no zero-point terms. A learned potential proposed the structures, r²SCAN+rVV10 converged them, and any other method is a single point on those. Where 17 saddles from the same search were set against experiments, mostly for small molecules on silicon and metals, r²SCAN+rVV10's energy from the gas was off by 0.38 eV on average (70% of their mean size), and too low in 16. Against seven measured activation energies of eliminations from silanes, halodisilanes and germanes in the gas, r²SCAN+rVV10 with zero-point terms was off by 0.18 eV on average (8%), and missed our mark on the changes between like reactions (0.28 eV off, or about 100% of their mean size). On those molecules ωB97M-V (7%) and CCSD(T) (5%) met our marks. The highest step of one atom's removal didn't predict the measured activation energies of eight whole etches of Si and SiO₂, and missed our mark. Three of those, all by halogens or their atoms, had a stage for which no path to a stable product was found, and the other five were off by 0.8 eV on average (about 80%). RPBE has no dispersion term, so can put a state that dispersion binds, as it does a large adsorbed molecule, far too high. The methods' agreement is therefore also counted without it."}], "members": [{"member": "F", "note": "Its own record lists a doubt. Earlier steps left its group in a pit, and the value includes the relief of any strain there.", "r²SCAN+rVV10": -0.28, "CCSD(T) on a cluster": -0.24, "HSE06-D3(BJ)": -0.21, "rev-vdW-DF2": -0.21, "RPBE": 0.07, "ωB97M-V": -0.26}, {"member": "Cl", "note": "Its own record lists a doubt. Earlier steps left its group in a pit, and the value includes the relief of any strain there.", "r²SCAN+rVV10": -0.17, "HSE06-D3(BJ)": -0.2, "rev-vdW-DF2": -0.17, "RPBE": 0.07, "ωB97M-V": -0.17}], "agreement": {"margin": 0.03, "all methods but CCSD(T) on a cluster and RPBE": {"on_each_member's_sign": {"agree": 2, "disagree": 0}, "on_each_pair's_order": {"agree": 0, "disagree": 0, "too_close_to_tell": 1}}, "all methods": {"on_each_member's_sign": {"agree": 0, "disagree": 2}, "on_each_pair's_order": {"agree": 0, "disagree": 0, "too_close_to_tell": 1}}, "HSE06-D3(BJ) against r²SCAN+rVV10": {"on_each_member's_sign": {"agree": 2, "disagree": 0}, "on_each_pair's_order": {"agree": 0, "disagree": 0, "too_close_to_tell": 1}, "mean_difference": 0.02, "mean_absolute_difference_as_percent_of_the_mean_size": 22.2, "mean_absolute_difference_in_changes_between_members_as_percent_of_their_mean_size": 90.9}, "rev-vdW-DF2 against r²SCAN+rVV10": {"on_each_member's_sign": {"agree": 2, "disagree": 0}, "on_each_pair's_order": {"agree": 1, "disagree": 0}, "mean_difference": 0.035, "mean_absolute_difference_as_percent_of_the_mean_size": 15.6, "mean_absolute_difference_in_changes_between_members_as_percent_of_their_mean_size": 63.6}, "ωB97M-V against r²SCAN+rVV10": {"on_each_member's_sign": {"agree": 2, "disagree": 0}, "on_each_pair's_order": {"agree": 1, "disagree": 0}, "mean_difference": 0.01, "mean_absolute_difference_as_percent_of_the_mean_size": 4.4, "mean_absolute_difference_in_changes_between_members_as_percent_of_their_mean_size": 18.2}, "RPBE against r²SCAN+rVV10": {"on_each_member's_sign": {"agree": 0, "disagree": 2}, "on_each_pair's_order": {"agree": 0, "disagree": 0, "too_close_to_tell": 1}, "mean_difference": 0.295, "mean_absolute_difference_as_percent_of_the_mean_size": 131.1, "mean_absolute_difference_in_changes_between_members_as_percent_of_their_mean_size": 100.0}}}, {"quantity": "the reaction energy, in eV", "methods_and_checks": [{"for": ["F"], "about": "Plane-wave PAW DFT on slabs in the DFT code, with no zero-point terms. A learned potential proposed the structures, r²SCAN+rVV10 converged them, and any other method is a single point on those. Where 17 saddles from the same search were set against experiments, mostly for small molecules on silicon and metals, r²SCAN+rVV10's energy from the gas was off by 0.38 eV on average (70% of their mean size), and too low in 16. Against seven measured activation energies of eliminations from silanes, halodisilanes and germanes in the gas, r²SCAN+rVV10 with zero-point terms was off by 0.18 eV on average (8%), and missed our mark on the changes between like reactions (0.28 eV off, or about 100% of their mean size). On those molecules ωB97M-V (7%) and CCSD(T) (5%) met our marks. The highest step of one atom's removal didn't predict the measured activation energies of eight whole etches of Si and SiO₂, and missed our mark. Three of those, all by halogens or their atoms, had a stage for which no path to a stable product was found, and the other five were off by 0.8 eV on average (about 80%). RPBE has no dispersion term, so can put a state that dispersion binds, as it does a large adsorbed molecule, far too high. The methods' agreement is therefore also counted without it. A value “on a cluster” is a hybrid's on the slab, corrected to the named method on a cluster that is cut from it, and so isn't independent of that hybrid's."}, {"for": ["Cl"], "about": "Plane-wave PAW DFT on slabs in the DFT code, with no zero-point terms. A learned potential proposed the structures, r²SCAN+rVV10 converged them, and any other method is a single point on those. Where 17 saddles from the same search were set against experiments, mostly for small molecules on silicon and metals, r²SCAN+rVV10's energy from the gas was off by 0.38 eV on average (70% of their mean size), and too low in 16. Against seven measured activation energies of eliminations from silanes, halodisilanes and germanes in the gas, r²SCAN+rVV10 with zero-point terms was off by 0.18 eV on average (8%), and missed our mark on the changes between like reactions (0.28 eV off, or about 100% of their mean size). On those molecules ωB97M-V (7%) and CCSD(T) (5%) met our marks. The highest step of one atom's removal didn't predict the measured activation energies of eight whole etches of Si and SiO₂, and missed our mark. Three of those, all by halogens or their atoms, had a stage for which no path to a stable product was found, and the other five were off by 0.8 eV on average (about 80%). RPBE has no dispersion term, so can put a state that dispersion binds, as it does a large adsorbed molecule, far too high. The methods' agreement is therefore also counted without it."}], "members": [{"member": "F", "note": "Its own record lists a doubt. Earlier steps left its group in a pit, and the value includes the relief of any strain there.", "r²SCAN+rVV10": -1.5, "CCSD(T) on a cluster": -1.54, "HSE06-D3(BJ)": -1.29, "rev-vdW-DF2": -1.37, "RPBE": -1.81, "ωB97M-V": -1.46}, {"member": "Cl", "note": "Its own record lists a doubt. Earlier steps left its group in a pit, and the value includes the relief of any strain there.", "r²SCAN+rVV10": -0.98, "HSE06-D3(BJ)": -0.65, "rev-vdW-DF2": -0.83, "RPBE": -1.73, "ωB97M-V": -0.85}], "agreement": {"margin": 0.03, "all methods but CCSD(T) on a cluster and RPBE": {"on_each_member's_sign": {"agree": 2, "disagree": 0}, "on_each_pair's_order": {"agree": 1, "disagree": 0}}, "all methods": {"on_each_member's_sign": {"agree": 2, "disagree": 0}, "on_each_pair's_order": {"agree": 1, "disagree": 0}}, "HSE06-D3(BJ) against r²SCAN+rVV10": {"on_each_member's_sign": {"agree": 2, "disagree": 0}, "on_each_pair's_order": {"agree": 1, "disagree": 0}, "mean_difference": 0.27, "mean_absolute_difference_as_percent_of_the_mean_size": 21.8, "mean_absolute_difference_in_changes_between_members_as_percent_of_their_mean_size": 23.1}, "rev-vdW-DF2 against r²SCAN+rVV10": {"on_each_member's_sign": {"agree": 2, "disagree": 0}, "on_each_pair's_order": {"agree": 1, "disagree": 0}, "mean_difference": 0.14, "mean_absolute_difference_as_percent_of_the_mean_size": 11.3, "mean_absolute_difference_in_changes_between_members_as_percent_of_their_mean_size": 3.8}, "ωB97M-V against r²SCAN+rVV10": {"on_each_member's_sign": {"agree": 2, "disagree": 0}, "on_each_pair's_order": {"agree": 1, "disagree": 0}, "mean_difference": 0.085, "mean_absolute_difference_as_percent_of_the_mean_size": 6.9, "mean_absolute_difference_in_changes_between_members_as_percent_of_their_mean_size": 17.3}, "RPBE against r²SCAN+rVV10": {"on_each_member's_sign": {"agree": 2, "disagree": 0}, "on_each_pair's_order": {"agree": 1, "disagree": 0}, "mean_difference": -0.53, "mean_absolute_difference_as_percent_of_the_mean_size": 42.7, "mean_absolute_difference_in_changes_between_members_as_percent_of_their_mean_size": 84.6}}}]}